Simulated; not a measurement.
{"title": "First ligand exchange, on amorphous InGaZnO₄ with 6.9 OH per nm²: Hf(NMe₂)₄ binds at O–H and loses NMe₂ as HNMe₂", "sort": "first ligand exchange", "process": "Steps of this sort occur in a precursor's half-cycle of atomic layer deposition. These molecules and this surface are one of many combinations that were calculated for comparison, and need not be a working process.", "equation": "O–H* + Hf(NMe₂)₄ → O–Hf(NMe₂)₃* + HNMe₂", "notation": "A star marks what is bound to the surface. NMe₂ is dimethylamido.", "surface": "amorphous InGaZnO₄ with 6.9 OH per nm²", "molecules": ["Hf(NMe₂)₄, tetrakis(dimethylamido)hafnium (TDMAH)", "HNMe₂, dimethylamine"], "series": [{"series": "on several surfaces: Hf(NMe₂)₄ binds at X–H and loses NMe₂ as HNMe₂", "what_changes": "the surface", "here": "amorphous InGaZnO₄ with 6.9 OH per nm²"}, {"series": "on amorphous InGaZnO₄ with 6.9 OH per nm²: M(NMe₂)₄ binds at O–H and loses NMe₂ as HNMe₂", "what_changes": "the central atom M", "here": "Hf"}, {"series": "on amorphous InGaZnO₄ with 6.9 OH per nm²: HfL₄ binds at O–H and loses L as HL", "what_changes": "the ligand L", "here": "NMe₂"}], "method": {"slab": "The slab was cut from a glass that the learned potential PET-MAD-S 1.6 quenched from the melt, and that r²SCAN+rVV10 relaxed to zero stress. Its lower part is held, and carries three split water molecules. That potential placed the water, and annealed the slab, and r²SCAN+rVV10 then chose among several forms. This is one patch of 1.2 nm² of one glass, whose sites differ from each other and from other patches'. For this record DFT relaxed all but the 49 held atoms of the slab's 105 (Ga₁₂In₁₂Zn₁₂H₁₄O₅₅), in a periodic cell of 10.83 by 10.76 Å at 88° (1.16 nm²) that is 32.5 Å high.", "dft": "Plane-wave PAW DFT in our DFT code, with a cutoff of 540 eV (around which the plane waves fade out), the Γ point alone, Gaussian smearing of 0.01 eV and a dipole correction. Each gas is one molecule in a box, at the same cutoff. Structures were converged on r²SCAN+rVV10's own forces, to 0.03 eV/Å unless a doubt says otherwise, by our optimiser, in which a learned potential only chooses the next point. Each energy is then a single point with a search for lower electronic states, magnetic ones included. The values in HSE06-D3(BJ), rev-vdW-DF2 and RPBE are such single points on r²SCAN+rVV10's structures, and not those methods' own minima or saddles. RPBE has no dispersion term, so can put a state that dispersion binds, as it does a large adsorbed molecule, far too high.", "search": "Paths were searched with the potential PET-MAD (PET-MAD-S 1.6, learned from r²SCAN without spin), with D3(BJ) added. From 32 choices of reacting atoms it relaxed 254 poses with the bonds half made, tried to climb from 33 of them to saddles, and drove the bonds from 20 other starts, and found 42 paths, repeats included. The choices were of these sorts: at an OH bonded to one Ga, with that group's own hydrogen; at an OH bonded to two Zn, with that group's own hydrogen; at an OH bonded to one Ga and one In, with that group's own hydrogen; at an OH bonded to one Ga, with the proton of a neighbour, an OH bonded to one Ga; at an OH bonded to two Zn, with the proton of a neighbour, an OH bonded to one In and one Zn; at an OH bonded to one Ga, with the proton of a neighbour, an OH bonded to two Zn; at an OH bonded to one Ga and one In, with the proton of a neighbour, an OH bonded to one Ga and one In; at an OH bonded to one Ga and one In, with that group's own hydrogen, from a start that also touches an OH bonded to two Zn; and 3 more. A second learned potential made 192 further searches for saddles and relaxed 200 poses of the adsorbed gas. 8 of the lowest paths were then tried in DFT. The record gives one that runs downhill from the gas if there is one, and otherwise the lowest, preferring those without side reactions. Each saddle has a negative curvature in DFT, and was followed down on both sides. A lower path, or another reaction altogether, may exist. Any barrier between the gas and the path's start wasn't searched for in DFT. For the product, DFT also began from a like step's form, with this step's elements put in and relaxed on a learned potential.", "zero_point_terms": "They are harmonic, from the vibrations of 16 atoms at and around the reacting bonds, with all the others held. Each is for r²SCAN+rVV10's own states, and needn't suit a method whose value is between others. None is given for a value whose free molecule isn't wholly among those atoms.", "warnings": "The optimiser's points go through the program's interface for dynamics, which can warn of a trajectory's energy whenever the search jumps to an unrelated structure. A real change of electronic state at a given structure shows against its single point, and is then listed as a doubt."}, "known_errors": ["This sort of step missed our check against measurements. Against 4 measured apparent activation energies, of silanes with silica's OH and of water with Al–CH₃, with zero-point terms added, r²SCAN+rVV10 was off by 0.27 eV on average (31% of their mean size), and too low in 2. On the same structures the error was 0.26 eV (30%) in HSE06-D3(BJ), 0.28 eV (33%) in rev-vdW-DF2, 0.48 eV (56%) in RPBE. Of 5 differences over 0.3 eV between those cases, r²SCAN+rVV10 had the right sign in 3, and was off by 0.45 eV (55%) on average. One reference was measured in supercritical CO₂, and one is our slope through two measured rates. No barrier of a metal precursor, or on a nitride, was checked. As a rough test of energies, one molecule's ligand exchanges in r²SCAN+rVV10 released this share of a whole cycle's measured heat, which includes the film's condensation: 72% for Al₂O₃.", "In 97 random steps of this kind, searched with one potential, a second search with twice the tries found a path more than 0.1 eV lower, or one with no barrier, in 16, where barriers averaged 0.9 eV. Three slower ones hadn't ended, and neither search can find a mechanism that wasn't among its routes.", "On our structures, mostly of non-metals, VASP's single points repeated 133 of r²SCAN+rVV10's barriers to 0.008 eV on average (1% of their mean size), and 159 reaction energies to 0.012 eV (1%). A finer k-mesh moved such values by under 0.01 eV on average (under 1%), and by 0.17 eV at most.", "Energies are electronic ones, extrapolated to no smearing, with no zero-point, thermal or entropy terms and no spin–orbit coupling. They hold for this slab and coverage, and the slab's size wasn't varied for this case."], "doubts": ["Some of these results are doubtful; see the notes after them."], "reacting_bonds": {"site_and_mechanism": "at an OH bonded to one Ga, with that group's own hydrogen", "bonds_to_form": ["H102–N108", "Hf106–O66"], "bonds_to_break": ["O66–H102"], "bonds_free_to_break_or_stay": ["Hf106–N108"]}, "outcome": "One saddle was found on the path. The path's largest rise is from the path's end to the products apart.", "values": [{"quantity": "barrier"}, {"quantity": "saddle's energy from the gas"}, {"quantity": "reverse barrier"}, {"quantity": "largest rise", "definition": "Each method's own largest rise from one state to a later one, between the reactants and the products, among the states that it calculated. In r²SCAN+rVV10 it's from the path's end to the products apart.", "eV": {"HSE06-D3(BJ)": 0.57, "rev-vdW-DF2": 0.56, "RPBE": 1.48}, "zero_point_term_to_add_eV": {"r²SCAN+rVV10": -0.08}}, {"quantity": "adsorption energy"}, {"quantity": "reaction energy", "definition": "The energy of the products apart less that of the reactants apart. It's negative where the step releases energy. The surface after was relaxed from this path's end, and may not be in its lowest form.", "eV": {"r²SCAN+rVV10": -1.9, "HSE06-D3(BJ)": -1.95, "rev-vdW-DF2": -1.64, "RPBE": -0.29}, "agreement": "The slab's 3 methods with dispersion agree on the sign, and span 0.31 eV, or 16% of r²SCAN+rVV10's value. RPBE, without dispersion, has the same sign as r²SCAN+rVV10."}, {"quantity": "reaction energy to the lowest product found", "definition": "The same equation's energy, to the lowest product found, which DFT relaxed from a form that this or a like step had reached. This case's series take this value. In it O69 is bonded to Zn73, Ga84 and Hf106; O82 is bonded to Ga84, Hf106 and In63; Hf106 is bonded to N126, O82, N135, O69 and N108.", "eV": {"r²SCAN+rVV10": -2.84, "HSE06-D3(BJ)": -2.79, "rev-vdW-DF2": -2.5, "RPBE": -1.1}, "agreement": "The slab's 3 methods with dispersion agree on the sign, and span 0.34 eV, or 12% of r²SCAN+rVV10's value. RPBE, without dispersion, has the same sign as r²SCAN+rVV10."}, {"quantity": "reaction energy before anything leaves", "definition": "The energy of the path's end less that of the reactants apart.", "eV": {"r²SCAN+rVV10": -2.58, "HSE06-D3(BJ)": -2.51, "rev-vdW-DF2": -2.21, "RPBE": 0.13}, "agreement": "The slab's 3 methods with dispersion agree on the sign, and span 0.37 eV, or 14% of r²SCAN+rVV10's value. RPBE, without dispersion, has the opposite sign to r²SCAN+rVV10."}, {"quantity": "desorption energy of what leaves", "definition": "The energy of the products apart less that of the path's end. It includes the surface's relaxation afterwards, and no barrier to it was searched for.", "eV": {"HSE06-D3(BJ)": 0.57, "rev-vdW-DF2": 0.56, "RPBE": -0.42}, "zero_point_term_to_add_eV": {"r²SCAN+rVV10": -0.08}}], "notes": ["In the potential, 4 of the 42 paths that were found reached the product with no saddle.", "The first path began above the adsorbed complex, and had its top at -1.41 eV from the reactants apart in r²SCAN+rVV10. So the potential also drove the step's bonds from that complex, and DFT tried the lowest of those paths. This record gives the second path. The first's last energy is -1.57 eV."], "states": {"about": "All of these are r²SCAN+rVV10's, unless a key names another method. An atom's number is its place in the cell, and a bonded neighbour is any atom within about 1.3 times the sum of the covalent radii, which at a saddle can be a mere contact. Energies count from the surface before the step, with any arriving gas far away. An imaginary wavenumber is from DFT's curvature along a direction that the optimiser's model gave, so its size is a lower limit. Stiff vibrations are the harmonic ones above 1300 cm⁻¹, of the atoms around the reacting bonds alone. A slab's gap and edges are those of the whole thin slab at its k-points, surface states and underside included, so they aren't the material's own. Where a molecule has no bound empty level, its LUMO is a state of its box. The dipole is the whole cell's, and is positive where its positive end is on top.", "in_order": [{"state": "the surface before the step", "is": "a minimum", "lengths_Å": {"O66–H102": 0.97}, "stiff_vibrations_per_cm": [3725], "bonded_neighbours_Å": {"O66": "H102 0.97, Ga81 1.78", "H102": "O66 0.97"}, "bader_charges_e": {"O66": -1.24, "H102": 0.59}, "gap_eV": {"r²SCAN+rVV10": 1.91, "HSE06-D3(BJ)": 3.06}, "band_edges_from_the_vacuum_eV": {"r²SCAN+rVV10": {"highest_filled": -5.87, "lowest_empty": -3.96}, "HSE06-D3(BJ)": {"highest_filled": -6.7, "lowest_empty": -3.64}}, "dipole_e_Å": -0.32}, {"state": "the arriving gas", "is": "a molecule of HfC₈H₂₄N₄", "lengths_Å": {"Hf106–N108": 2.03}, "bonded_neighbours_Å": {"Hf106": "N108 2.03, N126 2.03, N135 2.04, N117 2.04", "N108": "C109 1.44, C107 1.45, Hf106 2.03"}, "bader_charges_e": {"Hf106": 2.4, "N108": -1.27}, "homo_lumo_gap_eV": {"r²SCAN+rVV10": 4.44, "HSE06-D3(BJ)": 4.79}}, {"state": "the adsorbed complex", "is": "a minimum off the path, the lowest that was found with the gas whole, which may lie at another site", "energy_eV": -2.12, "lengths_Å": {"Hf106–N108": 2.07, "Hf106–O66": 2.21, "N135–Ga70": 2.18}, "bonded_neighbours_Å": {"O66": "H102 0.98, Ga81 1.83, Hf106 2.21", "Ga70": "O79 1.87, O77 1.90, O74 1.92, O56 2.06, N135 2.18", "Hf106": "N117 2.04, N126 2.07, N108 2.07, N135 2.28, O66 2.21", "N108": "C109 1.45, C107 1.46, Hf106 2.07", "N135": "C136 1.48, C134 1.48, Ga70 2.18, Hf106 2.28"}, "bader_charges_e": {"O66": -1.3, "Ga70": 1.94, "Hf106": 2.48, "N108": -1.25, "N135": -1.21, "sum over the atoms from the gas": 0.12}, "gap_eV": {"r²SCAN+rVV10": 1.33, "HSE06-D3(BJ)": 2.25}, "dipole_e_Å": 0.03, "other_bonds_since_the_reactants": "Ga70–N135 formed"}, {"state": "the path's start", "is": "a minimum", "energy_eV": -1.69, "lengths_Å": {"H102–N108": 1.76, "Hf106–O66": 2.29, "O66–H102": 1.0, "Hf106–N108": 2.15}, "bonded_neighbours_Å": {"O66": "H102 1.00, Ga81 1.82, Hf106 2.29", "H102": "O66 1.00, Hf106 2.32", "Hf106": "N126 2.04, N135 2.04, N117 2.12, N108 2.15, O66 2.29, H102 2.32", "N108": "C107 1.45, C109 1.45, Hf106 2.15"}, "bader_charges_e": {"O66": -1.3, "H102": 0.59, "Hf106": 2.49, "N108": -1.26, "sum over the atoms from the gas": 0.11}, "gap_eV": {"r²SCAN+rVV10": 0.96, "HSE06-D3(BJ)": 1.85}, "dipole_e_Å": -0.28}, {"state": "the saddle", "is": "a saddle", "energy_eV": -1.66, "lengths_Å": {"H102–N108": 1.49, "Hf106–O66": 2.23, "O66–H102": 1.08, "Hf106–N108": 2.21}, "angles_deg": {"O66–H102–N108": 144, "Hf106–N108–H102": 72, "H102–O66–Hf106": 77, "N108–Hf106–O66": 67}, "imaginary_wavenumber_per_cm": 148, "bonded_neighbours_Å": {"O66": "H102 1.08, Ga81 1.81, Hf106 2.23", "H102": "O66 1.08, Hf106 2.24", "Hf106": "N126 2.03, N135 2.04, N117 2.11, N108 2.21, O66 2.23, H102 2.24", "N108": "C107 1.45, C109 1.45, Hf106 2.21"}, "bader_charges_e": {"O66": -1.32, "H102": 0.57, "Hf106": 2.49, "N108": -1.25}, "gap_eV": {"r²SCAN+rVV10": 1.15, "HSE06-D3(BJ)": 2.05}, "dipole_e_Å": -0.21}, {"state": "the path's end", "is": "a minimum", "energy_eV": -2.58, "lengths_Å": {"H102–N108": 1.02, "Hf106–O66": 1.97, "O66–H102": 2.58, "Hf106–N108": 2.39}, "bonded_neighbours_Å": {"O66": "Ga81 1.77, Hf106 1.97", "H102": "N108 1.02", "Hf106": "O66 1.97, N126 2.04, N135 2.11, N117 2.11, N108 2.39", "N108": "H102 1.02, C107 1.47, C109 1.48, Hf106 2.39"}, "bader_charges_e": {"O66": -1.31, "H102": 0.39, "Hf106": 2.51, "N108": -1.12}, "gap_eV": {"r²SCAN+rVV10": 0.8, "HSE06-D3(BJ)": 1.71}, "dipole_e_Å": -0.28}, {"state": "the surface after the step", "is": "a minimum", "lengths_Å": {"Hf106–O66": 1.91}, "bonded_neighbours_Å": {"O66": "Ga81 1.78, Hf106 1.91", "Hf106": "O66 1.91, N126 2.02, N135 2.03, N117 2.10"}, "bader_charges_e": {"O66": -1.3, "Hf106": 2.46}, "gap_eV": {"r²SCAN+rVV10": 1.33, "HSE06-D3(BJ)": 2.24}, "band_edges_from_the_vacuum_eV": {"r²SCAN+rVV10": {"highest_filled": -4.97, "lowest_empty": -3.64}, "HSE06-D3(BJ)": {"highest_filled": -5.58, "lowest_empty": -3.34}}, "dipole_e_Å": -0.13}, {"state": "the leaving gas", "is": "a molecule of C₂H₇N", "lengths_Å": {"H102–N108": 1.01}, "bonded_neighbours_Å": {"H102": "N108 1.01", "N108": "H102 1.01, C109 1.45, C107 1.45"}, "bader_charges_e": {"H102": 0.34, "N108": -1.03}, "homo_lumo_gap_eV": {"r²SCAN+rVV10": 5.15, "HSE06-D3(BJ)": 5.6}}]}, "structures": {"about": "Positions in Å of the reacting groups and the atoms that hold them, with the vacuum along +z. The slab is periodic in its plane, so two bonded atoms may be printed a cell apart. The minima and saddles are r²SCAN+rVV10's.", "the path's start": "O66 7.53 5.43 17.86; Ga81 8.55 6.34 16.66; H102 7.76 4.46 17.75; Hf106 5.86 4.45 19.08; C107 6.81 1.70 18.08; N108 7.33 2.96 18.57; C109 8.63 2.78 19.19; H110 5.82 1.84 17.64; H111 6.73 0.94 18.87; H112 7.45 1.29 17.28; H113 8.58 2.07 20.04; H114 9.01 3.73 19.58; H115 9.36 2.37 18.48; C116 3.52 6.15 18.36; N117 4.55 5.36 17.68; C118 4.96 6.06 16.46; H119 3.28 5.73 19.33; H120 2.59 6.19 17.77; H121 3.86 7.19 18.51; H122 4.11 6.20 15.78; H123 5.37 7.05 16.69; H124 5.73 5.50 15.92; C125 5.44 5.63 21.91; N126 6.26 5.60 20.71; C127 7.33 6.57 20.82; H128 6.04 5.39 22.81; H129 4.62 4.91 21.84; H130 5.01 6.63 22.07; H131 7.97 6.56 19.93; H132 6.94 7.59 20.95; H133 7.97 6.36 21.69; C134 3.08 2.88 19.55; N135 4.46 3.18 19.85; C136 4.97 2.30 20.88; H137 2.96 1.86 19.13; H138 2.45 2.93 20.45; H139 2.68 3.59 18.82; H140 6.03 2.51 21.10; H141 4.90 1.24 20.59; H142 4.42 2.42 21.83", "the saddle": "O66 7.49 5.44 17.84; Ga81 8.53 6.32 16.65; H102 7.80 4.41 17.99; Hf106 5.85 4.59 19.09; C107 7.19 1.91 18.17; N108 7.53 3.18 18.78; C109 8.64 3.05 19.70; H110 6.38 2.02 17.44; H111 6.89 1.16 18.91; H112 8.06 1.50 17.62; H113 8.42 2.38 20.54; H114 8.91 4.03 20.11; H115 9.53 2.63 19.19; C116 3.46 6.18 18.33; N117 4.53 5.42 17.67; C118 4.92 6.10 16.44; H119 3.22 5.75 19.30; H120 2.54 6.18 17.73; H121 3.76 7.22 18.49; H122 4.06 6.20 15.76; H123 5.28 7.12 16.65; H124 5.70 5.56 15.91; C125 5.35 5.77 21.93; N126 6.10 5.81 20.68; C127 6.95 6.99 20.65; H128 6.02 5.71 22.79; H129 4.69 4.90 21.95; H130 4.73 6.67 22.05; H131 7.51 7.04 19.72; H132 6.37 7.91 20.74; H133 7.67 6.97 21.48; C134 3.18 2.83 19.51; N135 4.54 3.21 19.84; C136 5.07 2.36 20.89; H137 3.13 1.82 19.09; H138 2.54 2.84 20.41; H139 2.75 3.53 18.80; H140 6.10 2.64 21.14; H141 5.08 1.30 20.59; H142 4.48 2.43 21.81", "the path's end": "O66 7.39 5.43 17.70; Ga81 8.51 6.29 16.65; H102 7.06 2.92 17.22; Hf106 5.94 4.78 18.88; C107 6.33 1.49 18.44; N108 7.04 2.76 18.23; C109 8.43 2.68 18.71; H110 5.32 1.58 18.04; H111 6.26 1.28 19.50; H112 6.85 0.67 17.94; H113 8.43 2.55 19.79; H114 8.96 3.60 18.46; H115 8.96 1.83 18.26; C116 3.26 6.13 18.28; N117 4.37 5.45 17.62; C118 4.76 6.20 16.42; H119 2.94 5.58 19.17; H120 2.40 6.24 17.60; H121 3.54 7.15 18.59; H122 3.91 6.28 15.73; H123 5.08 7.21 16.68; H124 5.57 5.70 15.89; C125 5.40 6.43 21.44; N126 6.32 6.13 20.36; C127 7.48 7.00 20.44; H128 5.85 6.26 22.43; H129 4.51 5.80 21.37; H130 5.08 7.48 21.40; H131 8.19 6.77 19.65; H132 7.18 8.06 20.34; H133 7.99 6.90 21.41; C134 3.41 2.91 19.73; N135 4.66 3.55 20.02; C136 5.14 3.12 21.32; H137 3.49 1.81 19.69; H138 2.64 3.14 20.49; H139 3.02 3.23 18.76; H140 6.11 3.58 21.56; H141 5.27 2.02 21.37; H142 4.44 3.38 22.13"}, "notes_on_the_results": {"doubts": ["The path's start lies 0.43 eV above the adsorbed complex. No path up to it was converged, so a higher saddle may lie there. Or a much easier way may start from that complex.", "Another proposed path, which might be lower, came to nothing in DFT. The path has a hump, at which no saddle was found.", "One of the potential's lowest adsorbed complexes reacted as DFT relaxed it, by this step or another, so there may be a way with no barrier, or a deeper well before the saddle.", "This path's product lies 0.9 eV above the lowest that was found in r²SCAN+rVV10, so the rise to it is this path's alone, and the step's may be far lower."]}, "run_times": ["search for the step's paths with the learned potential PET-MAD and D3(BJ) (142 atoms): 9,447 s on 16 vCPUs (AMD EPYC).", "first guesses at the step's saddles with the learned potential PET-MAD and D3(BJ) (142 atoms): 507 s on 16 vCPUs (Intel Xeon).", "searches for saddles and their ends with a learned potential, and not DFT, 3 runs (142 atoms): 35 to 412 s each on one shared H100.", "turning groups about their bonds, with no energies: 4 s on 4 vCPUs (AMD EPYC).", "relaxations with a learned potential, and not DFT, 2 runs (132 to 142 atoms): 53 to 54 s each on one shared H100.", "checks of the proposed structures with the learned potential PET-MAD and D3(BJ), 2 runs (142 atoms): 61 to 547 s each on 8 vCPUs (Intel Xeon).", "r²SCAN+rVV10 relaxation in our DFT code, with the learned potential PET-MAD choosing the steps, 11 runs (105 to 142 atoms): 76 to 385 s each on 16 vCPUs (AMD EPYC, AMD EPYC 9755, Intel Xeon 6975P-C).", "r²SCAN+rVV10 single point in our DFT code, with a search for lower electronic states, 17 runs (105 to 142 atoms): 79 to 204 s each on 16 vCPUs (AMD EPYC, Intel Xeon, Intel Xeon 6975P-C).", "r²SCAN+rVV10 relaxation of a molecule in our DFT code, with the learned potential PET-MAD choosing the steps (37 atoms): 97 s on 16 vCPUs (AMD EPYC).", "r²SCAN+rVV10 single point of a molecule in our DFT code, with a search for lower electronic states (37 atoms): 53 s on 16 vCPUs (AMD EPYC).", "r²SCAN+rVV10 search for saddles and their ends in our DFT code, with the learned potential PET-MAD choosing the steps, 2 runs (142 atoms): 487 to 10,280 s each on 16 vCPUs (AMD EPYC).", "search for the lowest product with the learned potential PET-MAD and D3(BJ) (142 atoms): 844 s on 16 vCPUs (Intel Xeon).", "relaxations with the learned potential PET-MAD and D3(BJ) (132 atoms): 166 s on 16 vCPUs (Intel Xeon).", "r²SCAN+rVV10 relaxation of a molecule in our DFT code, with the learned potential PET-MAD choosing the steps, 3 runs (10 atoms): 21 to 29 s each on 8 vCPUs (AMD EPYC).", "r²SCAN+rVV10 single point of a molecule in our DFT code, with a search for lower electronic states, 3 runs (10 atoms): 19 to 36 s each on 8 vCPUs (AMD EPYC).", "rev-vdW-DF2 single point in our DFT code, with a search for lower electronic states, 2 runs (105 to 132 atoms): 66 to 119 s each on 16 vCPUs (AMD EPYC, AMD EPYC 9755).", "RPBE single point in our DFT code, with a search for lower electronic states, 2 runs (105 to 132 atoms): 63 to 81 s each on 16 vCPUs (AMD EPYC 9755, Intel Xeon).", "HSE06-D3(BJ) single point in our DFT code, with a search for lower electronic states (132 atoms): 16 s on one H100.", "rev-vdW-DF2 single point of a molecule in our DFT code, with a search for lower electronic states (37 atoms): 39 s on 16 vCPUs (AMD EPYC).", "RPBE single point of a molecule in our DFT code, with a search for lower electronic states (37 atoms): 22 s on 16 vCPUs (AMD EPYC).", "HSE06-D3(BJ) single point of a molecule in our DFT code, with a search for lower electronic states (37 atoms): 14 s on one H200.", "rev-vdW-DF2 single point of a molecule in our DFT code, with a search for lower electronic states, 2 runs (10 atoms): 15 to 22 s each on 8 vCPUs (AMD EPYC, AMD EPYC 9755).", "RPBE single point of a molecule in our DFT code, with a search for lower electronic states, 2 runs (10 atoms): 8 to 11 s each on 8 vCPUs (AMD EPYC, AMD EPYC 9755).", "HSE06-D3(BJ) single point of a molecule in our DFT code, with a search for lower electronic states, 2 runs (10 atoms): 16 to 19 s each on 8 vCPUs (AMD EPYC).", "HSE06-D3(BJ) single point in our DFT code, with a search for lower electronic states (105 atoms): 15 s on one H200.", "rev-vdW-DF2 single points on 5 structures in our DFT code, with a search for lower electronic states, 2 runs (142 atoms): 409 to 410 s each on 16 vCPUs (AMD EPYC).", "RPBE single points on 5 structures in our DFT code, with a search for lower electronic states, 2 runs (142 atoms): 337 to 879 s each on 16 vCPUs (AMD EPYC, Intel Xeon).", "HSE06-D3(BJ) single points on 5 structures in our DFT code, with a search for lower electronic states, 2 runs (142 atoms): 84 to 97 s each on one H100.", "r²SCAN+rVV10 force constants by finite differences in our DFT code, 13 runs (37 to 142 atoms): 310 to 2,046 s each on 16 vCPUs (AMD EPYC, Intel Xeon, Intel Xeon 6975P-C).", "r²SCAN+rVV10 force constants by finite differences in our DFT code, 2 runs (10 atoms): 179 to 312 s each on 8 vCPUs (AMD EPYC, AMD EPYC 9755).", "search for paths from the adsorbed complex with the learned potential PET-MAD and D3(BJ) (142 atoms): 2,959 s on 8 vCPUs (AMD EPYC).", "r²SCAN+rVV10 search for a saddle in our DFT code, with the learned potential PET-MAD choosing the steps, 2 runs (142 atoms): 128 to 131 s each on 16 vCPUs (AMD EPYC)."]}